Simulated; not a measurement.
{"formula": "DyRh3C", "space_group": "Pm-3m", "property": "relaxed structure and formation energy", "method": {"name": "r²SCAN", "program": "our DFT code", "known_error": "On compounds of trivalent lanthanides with 4f in the core in our tests, it missed measured volumes by 1.5% and five formation enthalpies by 0.1 eV per atom on average. Its competing phases and elements may have used one too. Put on one zero, their energies agreed within 0.13 meV per atom in nine of ten, but about one magnetic run in fifty ended in another state."}, "notes": ["A learned potential took the relaxation's first steps, and DFT finished it. No distortion of lower symmetry was looked for, except any that an order of spins or orbitals brings, so the crystal may be unstable against one.", "The hull is built from a list of measured and predicted phases of these elements, in the same method. Most of those were relaxed by a learned potential and then loosely by DFT, which in a few left the potential's cell as it was.", "The states at the Fermi level are averaged over about 0.1 eV.", "Our list of phases has no other structure of this formula, so none was compared.", "Dy is calculated as trivalent, with its 4f electrons held in the core, so their moment and levels are left out. Its PAW file is pslibrary's, regenerated with an added f projector that was set by agreement with VASP.", "Holding 4f in the core leaves false steps in formation energy from one lanthanide to the next. The energy above the hull mostly cancels these steps. A frozen 4f shell overstates the lanthanides' contraction. In our r²SCAN tests against measured cells, insulators' volumes were typically 2% too large with Pr or Nd and 1 to 2% too small with Dy to Tm, against 0.5% too large with Y, La or Lu."], "structure": {"cell": {"a": 4.143}, "sites": [["Dy", "1a", 0, 0, 0], ["Rh", "3c", 0, 0.5, 0.5], ["C", "1b", 0.5, 0.5, 0.5]], "relaxed_in": "r²SCAN", "before_relaxation": {"source": "a calculated one from the Materials Project", "space_group": "Pm-3m", "cell": {"a": 4.148}, "sites": [["Dy", "1a", 0, 0, 0], ["Rh", "3c", 0, 0.5, 0.5], ["C", "1b", 0.5, 0.5, 0.5]]}}, "values": {"formation_energy_eV_per_atom": -0.583, "energy_above_hull_meV_per_atom": 17, "band_gap_eV": 0.0, "states_at_fermi_level_per_eV_per_atom": 0.1, "unenhanced_sommerfeld_coefficient_mJ_per_K2_per_mol_of_atoms": 0.23, "density_g_per_cm3": 11.28, "volume_Å3_per_atom": 14.22, "magnetic_order_without_4f_moments": "none", "dimensions_of_bonding": 3, "is_polar": false, "nearest_neighbours_Å": {"Rh–C": 2.07, "Dy–Rh": 2.93}, "neighbours": {"Dy": "12 Rh at 2.93 Å [cuboctahedron]", "Rh": "2 C at 2.07 Å (180° apart), 4 Dy at 2.93 Å and 8 Rh at 2.93 Å", "C": "6 Rh at 2.07 Å [CRh₆ octahedron]"}, "lowest_mixture_of_other_formulas": [{"formula": "Dy2Rh6C", "space_group": "Fm-3m", "share_of_atoms": 0.9, "formation_energy_eV_per_atom": -0.666, "structure_is_from": "Alexandria"}, {"formula": "C", "share_of_atoms": 0.1}], "energy_above_that_mixture_meV_per_atom": 17}, "notes_on_the_results": {"notes": ["The formation energy is relative to hcp Dy (taken without spin, though weak 5d moments would lower it by about 20 meV per atom), fcc Rh and graphite.", "The relaxed crystal is itself among the listed phases, one from the Materials Project, and the Materials Project or the COD lists a sample in its space group.", "No lower state came from starting with parallel spins.", "Its electrons could fill whole bands, but these overlap the next by at least 1.44 eV."]}, "run_times": {"relaxation_and_ground_state": ["Our DFT code, r²SCAN single point, 5 runs (5 atoms): from 5 s (500 k-points, light settings) to 8 s (500 k-points, spin-polarised, light settings) on 4 vCPUs (AMD EPYC), summing to 33 s.", "Our DFT code, r²SCAN relaxation (5 atoms, 9×9×9 k-mesh, 4 steps): 8 s on 4 vCPUs (AMD EPYC).", "Our DFT code, r²SCAN single point with band energies (5 atoms, 686 k-points, bands at 118 k-points): 11 s on 4 vCPUs (AMD EPYC).", "Together these used 3.5 vCPU-minutes."]}}